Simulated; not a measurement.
{"formula": "Zn7P10", "space_group": "Fdd2", "property": "effective masses", "method": {"name": "r²SCAN without spin–orbit coupling or phonons, as the bare bands' conductivity masses, averaged over each edge's carriers at 300 K", "program": "The DFT code and BoltzTraP2 26.3.1", "known_error": "In our tests against HSE06 with spin–orbit coupling, r²SCAN's mean masses were 8% off for the electrons of 12 semiconductors and 13% off for the holes of nine, which were mostly too light."}, "notes": ["A carrier's mass is the harmonic mean over directions.", "The distance to the next band is the least at one k-point, among the states within 0.1 eV of the edge.", "Coordinates of k are in the reciprocal axes of the conventional cell.", "The remaining notes are on the crystal's structure and ground state.", "The gap in r²SCAN is typically 20 to 30% too narrow, by our tests."], "structure": {"cell": {"a": 21.507, "b": 26.074, "c": 4.36}, "sites": [["Zn", "8a", 0, 0, 0], ["Zn", "16b", 0.0002, 0.2019, 0.4709], ["Zn", "16b", 0.1117, 0.2896, 0.6666], ["Zn", "16b", 0.1204, 0.4226, 0.2698], ["P", "16b", 0.036, 0.1376, 0.821], ["P", "16b", 0.0416, 0.0611, 0.6375], ["P", "16b", 0.0439, 0.4402, 0.8615], ["P", "16b", 0.0497, 0.3696, 0.5967], ["P", "16b", 0.0798, 0.2482, 0.2149]], "relaxed_in": "r²SCAN", "starting_structure": "a calculated one from the Materials Cloud three-dimensional crystals database, as copied in the data set Massive Atomic Diversity"}, "values": {"electron_mass_mₑ": 0.52, "electron_masses_by_direction_mₑ": {"along c": 0.35, "along b": 0.64, "along a": 0.74}, "electron_density_of_states_mass_mₑ": 0.83, "effective_density_of_conduction_states_at_300_K_per_cm3": 1.9e+19, "conduction_bottom_at": "near k = (1, 1, 0.08)", "distance_to_the_next_conduction_band_eV": 0.04, "hole_mass_mₑ": 1.1, "hole_masses_by_direction_mₑ": {"along a": 0.69, "along b": 1.5, "along c": 1.6}, "hole_density_of_states_mass_mₑ": 1.8, "effective_density_of_valence_states_at_300_K_per_cm3": 5.8e+19, "valence_top_at": "near k = (0, 0, 0.41)", "distance_to_the_next_valence_band_eV": 0.04}, "ground_state": {"method": "r²SCAN", "program": "dft", "energy_above_hull_meV_per_atom": 71, "magnetic_order": "none"}, "run_times": {"this_property": ["r²SCAN single point with band energies, 6 runs (34 atoms, 24 k-points): from 22 s (bands at 25 k-points) to 2.4 min (bands at 320 k-points) on 16 vCPUs (AMD EPYC), summing to 10 min.", "r²SCAN single point with band energies (34 atoms, 24 k-points, bands at 2 k-points): 31 s on 4 vCPUs (AMD EPYC).", "BoltzTraP2, band interpolation and Boltzmann transport (34 atoms, 8 bands, 627 irreducible k-points): 8 s on 4 vCPUs (AMD EPYC).", "Together these used 2.7 vCPU-hours."]}}